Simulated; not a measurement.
{"formula": "CuO", "space_group": "P4_2/mmc", "property": "the electronic and static permittivities, Born charges and optical vibrations at Γ", "method": {"name": "the dielectric response, starting from the crystal as relaxed in r²SCAN+D4", "program": "our DFT code", "run_in": "r²SCAN+D4, with HSE06's ε∞", "as_run": ["Our DFT code calculated the vibrations at Γ and the Born charges in r²SCAN+D4, from the forces and the Berry phases with atoms moved, for the relaxed crystal, in its magnetic order and averaged over that order's domains. Perturbation theory here doesn't take that functional with spin, so the electronic permittivity is HSE06's, on the same structure. In our tests HSE06's electronic permittivity was 5% below the measured one in MnO, and 7 to 25% below PBEsol+U's in four oxides."], "by_quantity": ["birefringence: HSE06, on the structure from r²SCAN+D4, of the electrons alone, at long wavelengths; in size", "electronic permittivity: HSE06, on the structure from r²SCAN+D4", "refractive index: HSE06, on the structure from r²SCAN+D4, of the electrons alone, at long wavelengths"], "in_general": "Perturbation theory gives the electronic permittivity and, except in most magnets, the Born charges. Where it can't take the ground state's functional, another stands in. Harmonic vibrations give the ions' part. Against measurements, r²SCAN's electronic permittivity was typically 5% off (HSE06's 2%), at worst 31% high or 66% low, and the top frequency 3%. Across 120 crystals, r²SCAN's static permittivity was typically 4% off below 20, and 21% above. Our DFT code gives the electrons' response and force constants. A repeat uses VASP. Our own scripts take slopes where runs give only forces or Berry phases, impose symmetry and sum rules, find the modes, and apply Gonze and Lee's formulas."}, "notes": ["Our DFT code calculated the vibrations at Γ and the Born charges in r²SCAN+D4, from the forces and the Berry phases with atoms moved, for the relaxed crystal, in its magnetic order and averaged over that order's domains. Perturbation theory here doesn't take that functional with spin, so the electronic permittivity is HSE06's, on the same structure. In our tests HSE06's electronic permittivity was 5% below the measured one in MnO, and 7 to 25% below PBEsol+U's in four oxides."], "values": {"electronic_permittivity": "5.19 (in HSE06, on the structure from r²SCAN+D4)", "static_permittivity": 7.4, "refractive_index": "2.277 (in HSE06, on the structure from r²SCAN+D4)", "birefringence": "0.184 (in HSE06, on the structure from r²SCAN+D4)", "lowest_optical_vibration_at_Γ_in_cm⁻¹": "177 (in r²SCAN+D4)", "highest_vibration_at_Γ_without_the_longitudinal_shift_in_cm⁻¹": "621 (in r²SCAN+D4)", "highest_vibration_at_Γ_with_the_longitudinal_shift_in_cm⁻¹": 652}, "structure": {"cell": {"a": 2.883, "c": 5.134}, "sites": [["Cu", "2c", 0, 0.5, 0], ["O", "2e", 0, 0, 0.25]], "relaxed_in": "r²SCAN+D4", "starting_structure": "a measured one from the Crystallography Open Database"}, "notes_on_the_results": {"notes": ["Electronic permittivity ε∞, with the ions held: 4.90 in the plane of a and b and 5.75 along c, with a mean of 5.19. Well below the gap and above the vibrations, the mean gives a refractive index of 2.277, and the birefringence is 0.184, with the higher index for a field along c.", "Born charges in e, as means over directions: Cu +1.80 (principal values +0.67, +2.07 and +2.65), O −1.80 (principal values −2.07, −1.66 and −1.66).", "Static permittivity, with the ions free and the cell held: 6.98 in the plane of a and b and 8.39 along c, with a mean of 7.45. Of the 2.26 that the ions add to the mean, 1.38 comes from the vibration at 508 cm⁻¹ (kinetic energy 75% O and 25% Cu) and 0.88 from that at 540 cm⁻¹ (80% O and 20% Cu). The polar vibrations' mean frequency, weighted by what each adds and taken over inverse squares, is 520 cm⁻¹.", "Optical vibrations at Γ, without the longitudinal shift, in cm⁻¹: 177* (×2), 318, 321 (×2), 508* (×2), 540*, 621. Those marked * are infrared-active. The lowest one's kinetic energy is 95% Cu, and the highest one's 100% O. With the field that a long polar wave brings, the highest frequency in any direction is 652 cm⁻¹, and that vibration's kinetic energy is 80% O and 20% Cu.", "For comparison, the crystal was relaxed again and calculated wholly in PBEsol, with a U of 7 eV on Cu, without dispersion forces. Its volume there is 1.9% larger. That gives a mean electronic permittivity of 8.52 and a static one of 10.7, with the lowest vibration at 165 cm⁻¹."]}, "run_times": {"this_calculation": ["Our DFT code, r²SCAN+D4 finite-difference Γ-point phonons with their ground state (8 atoms, 243 k-points, spin-polarised): 6.7 min on 16 vCPUs (AMD EPYC).", "Our DFT code, r²SCAN+D4 single point with Berry-phase polarisation, 13 runs (8 atoms, 9×9×9 k-mesh, spin-polarised): 53 s to 2.7 min each on 16 vCPUs, summing to 18 min.", "Our DFT code, HSE06 single point (8 atoms, 120 k-points, spin-polarised): 15 s on 16 vCPUs (AMD EPYC).", "Our DFT code, HSE06 DFPT permittivity and Born charges with their ground state (8 atoms, 120 k-points, spin-polarised): 6.2 h on 16 vCPUs (AMD EPYC).", "Our DFT code, PBEsol+U single point, 5 runs (8 atoms, spin-polarised): from 5 s (60 k-points, light settings) to 17 s (480 k-points) on 4 vCPUs (AMD EPYC), summing to 41 s.", "Our DFT code, PBEsol+U search for the lowest filling of the orbitals, 2 runs (8 atoms, 32 k-points, spin-polarised, light settings): 3 to 5 s each on 4 vCPUs (AMD EPYC).", "Our DFT code, PBEsol+U relaxation, 2 runs (8 atoms, spin-polarised): 11 s (480 k-points, 2 steps) and 12 s (200 k-points, 6 steps) on 16 vCPUs (AMD EPYC).", "Our DFT code, PBEsol+U single point with band energies (8 atoms, 480 k-points, bands at 350 k-points, spin-polarised): 12 s on 16 vCPUs (AMD EPYC).", "Our DFT code, PBEsol+U single point with band energies (8 atoms, 480 k-points, bands at 34 k-points, spin-polarised): 23 s on 4 vCPUs (AMD EPYC).", "Our DFT code, PBEsol+U DFPT Γ-point phonons, permittivity and Born charges with their ground state (8 atoms, 243 k-points, 400-point k-mesh for the field's response in a reduced basis, spin-polarised): 6.3 min on 16 vCPUs (Intel Xeon).", "Together these used 107 vCPU-hours."]}}